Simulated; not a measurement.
{"film": "Rh", "face": "Rh(100)", "precursor": "[RhCl(CO)2]2", "co_reactants": ["HCOOH"], "about": "A calculated cycle of thermal atomic layer deposition (ALD), in growth on one face of the film itself, so it says nothing of nucleation on another material. Its values are calculated, and use a measurement only where they say so. The precursor and the process may never have been tried, and volatility wasn't calculated. * marks an adsorbed species, (g) a gas and (s) a solid. Formulas show which atoms are joined, and no multiple bonds.", "caveat": "In rev-vdW-DF2's tests of this slab with Cl, CO and an adatom, a finer k-mesh than the energies' moved an energy of adsorption by up to 0.01 eV (0.6%), a wider cell (where the site was the same) by 0.007 eV (0.4%), and more held layers by 0.02 eV (1.1%), where the percentages are of those energies' mean size.", "series": ["Thermal ALD on Rh(100) with HCOOH, in which the metal's precursor changes", "Thermal ALD on Rh(100) from [RhCl(CO)2]2, in which the co-reactant changes", "Thermal ALD from [RhCl(CO)2]2 and HCOOH, in which the film or its face changes"], "conditions": "[RhCl(CO)2]2 at 10 Pa for 2 s, then HCOOH at 100 Pa for 10 s, each followed by 5 s in vacuum. Single RhCl(CO)2 units are in equilibrium with larger molecules, which are taken to land as such units with no barrier.", "method": {"slab": "The slab was cut from the crystal at rev-vdW-DF2's lattice (a = 3.811 Å), and is 7.6 Å thick, with its lowest 60% of atoms held. In rev-vdW-DF2 its surface energy is 14% above that of the lowest face that was tried, (111).", "dft": "Plane-wave PAW DFT in our DFT code. Each adsorbed fragment and each step was calculated alone on a slab about 11 to 14 Å wide. Learned potentials proposed poses and paths, and rev-vdW-DF2 gave the structures and the adsorbates' harmonic vibrations. r²SCAN+rVV10, optB88-vdW and RPBE are single points on those. optB88-vdW is close kin to rev-vdW-DF2, so their agreement shows little. RPBE has no dispersion, and can leave a molecule unbound on those structures, which acts as a false barrier to its landing, so its kinetics means little for bulky precursors.", "network": "The steps were listed by rule: the loss of each ligand, the scissions of small fragments, chosen transfers of H and of ligands, and the ways to volatile products. A step outside that list may be faster. A metal complex or silane that any of our cycles doses is taken only in the pose in which it lands, even where a step makes it on the face. Some have a form that is lower by 0.2 to about 2 eV, so such a step can be far too slow. No step here joins C* to C2*, which can matter. ", "rates": "Harmonic transition-state theory, on the adsorbates' own modes less a saddle's lowest, with those under 50 cm⁻¹ raised to that, and ideal gases with their full entropy. There's no tunnelling, and equivalent paths count once. Diffusion and a molecule's landing in its adsorbed state are assumed to have no barrier. An atom joins or leaves a solid, with no barrier, as a bare adatom. On a flat face a lone one usually lies well above the solid, so the last ligand may leave more easily at a real step or island. A metal atom can also do so with one of the face's O, as at a kink, and in a further run with one halogen. Either can give etching, which may or may not be real. Where DFT's layers of a compound film's own elements, or of Al or Zn, gather into islands, atoms also pass straight between those and the solids, which can speed etching as well as growth, though a step's values are a lone adatom's. Other atoms first have to leave theirs.", "simulation": "Our own mean-field rate equations, with 15 sites a nm² and nothing fitted to measurements, ran from the clean face for up to 100 cycles. Residues can go on building up for thousands, so even a growth that isn't marked as still changing may later fall, or stop. By-products never return, one with a metal, Si or B but no C or H leaves no faster than its vapour pressure in that functional allows (where it isn't also a reactant, and the calculated solids and 100 Pa of O2 can make it up; RPBE's is often many powers of ten above the others', and can give false etching), and the face keeps its structure. In a cycle, residues stay on top and block the face, and a solid that their chemical potentials favour is only noted. The precursor was also run by itself, on the steps that all its cycles on this face share, and once more with its metal's carbides, nitrides, oxides and phosphides free to grow and one atomic layer of the film within reach. Any carbon of its own can also become graphite, with no barrier, in a third such run, and in no other. In those three its own O, and its N except on a nitride, are crowded as its other fragments are. No other solid has a surface of its own, so the model can miss the growth of an oxide that ends a real window. The cycles ended sooner only where they repeated exactly, or were very slow to integrate. Any others are marked as still changing if their deposit varied by over 5% plus 0.005 atoms a nm² in the last 30, unless they swing. A swing's mean can depend on the time steps. Bare foreign adatoms that are under 1e-20 a site name no solid, unless the face also holds islands of them, or bare carbon chains. A gas whose solids weren't calculated is assumed to have another halide's vapour pressure: RhCl3 takes RhI3's. In rev-vdW-DF2 at 300 °C, 37 pairs of one metal's like chlorides, bromides and iodides, of which at least one was under 100 Pa, differed by a mean 0.8 powers of ten (6% of the free energy of vaporisation), and Mo's and Rh's fluorides by up to 4.", "crowding": "A fragment's binding weakens as in DFT's layers of it, or of one with the same two or more atoms other than H, and steeply beyond the densest, which a small cell can make too sharp for a large ligand. Any other, and NH3, is raised by the layer's spreading pressure times its van der Waals footprint, and if it's volatile by at most its binding. Any attraction in DFT's layers is left out, unless single atoms gather into islands. A gas with a calculated vapour pressure counts as volatile above 1e-4 Pa, a sharp switch that can itself start or stop the growth. Only this cycle's own layers lend their curves, so another cycle on this face may crowd the same fragment differently. A molecule that may lie on top of the layer takes almost no room, so one that evaporates slowly can pile up past a layer. A metal complex's saddle is raised as its reactants are, and any other by the mean of its two sides. There are no hydrogen bonds between unlike species, so NH3 and H2O are hindered too much. In 5678 of our rev-vdW-DF2 calculations of a fragment or a saddle in a layer of another, made after this rule was chosen, the mean rise was 0.52 eV, and 0.80 eV by this rule, whose mean error was 0.50 eV (77% of the rises' mean size). 40% of those layers were of O, CO, Cl or F, and 75% on pure metals. A full layer can jam, since a step's products need their whole size in it, which can give a false lack of growth. Growth can be very sensitive to those sizes: making one residue 7% smaller cut one cycle's a hundredfold, and giving fragments that differ only in H their own sizes, in place of one, moved some onsets by over 200 K, in several functionals alike. The model also assumes that H crowds only H, that bare metal atoms crowd only each other, that a co-reactant's own O, N, halogen, Si, B, Al or Zn species crowd only each other (but for O beside a halide or oxide precursor), and that all the rest crowd each other. In DFT's layers those groups do crowd each other. The assumption stands in for a real layer's defects and for reactions on top of it, so the groups' amounts can add up to more than a real face holds. One further run has a single group."}, "checks_against_measurements": ["This model missed our pass mark against published processes (70% of each outcome right, and temperatures within 50 K, better than guessing their median and 75% in order). So did an earlier version, whose cases guided its changes. It ran at its own doses, on flat faces, and is fitted to no case, but wasn't built blind to any. Growth counted, self-limited or not, at any temperature that the paper tried, unless one foreign solid stayed favoured. The figures are rev-vdW-DF2's. Its new cases are too few for a pass. Of 6 processes that grew the metal, it grew it in 3, but all of those are just old cases with one more dose. In 6 that grew an oxide or a nitride, it grew no metal, but nothing else either. For 7 precursors, its temperatures of decomposition were a mean 219 K from the published ones (42% of the absolute temperature; +162 K with its sign), or 120 K (23%; +40 K) if their carbon can become graphite, against 85 K for guessing their median. Many of the published ones are only upper bounds, and one is disputed. On the old cases, which are no test of the changes, it grew the metal in 19 of the 24 that did (RPBE in 4, and rev-vdW-DF2 in 2 if every adsorbate crowds every other), and wrongly in 3 of the 11 that didn't. It was off by 78 K (16%; +58 K) in 18 lowest reported temperatures of growth, against 47 K for guessing, and by 267 K (50%; +255 K) in 8 of decomposition, or 126 K (24%; +37 K) with graphite, against 86 K. Temperatures outside 50 to 650 °C count as those ends, and without graphite 9 of the 15 precursors didn't decompose below 650 °C. Most of the processes that grew the metal burn the ligands of Ru, Rh or Ir, and none confirms the model's growth from a chloride, or of a silicide or an aluminide.", "The model also missed our pass mark on published processes for Co, Cu, Ni, Pt, W and four nitrides, with no silicide or aluminide among them. They were listed beforehand, but the model was then changed after runs on closely related cycles, and a few weren't calculated. In rev-vdW-DF2 it grew the metal in 13 of 15 that did (7 if every adsorbate crowds every other, and 4 in RPBE), though two of those were only a Cu precursor's own decomposition. The count stayed at 13 until more of nitrogen's steps were added, which made it 14, but that came after these results had been seen, so the gain is no test. It grew the metal in just 2 of 12 more that had been set aside as poorer tests. It grew a conducting nitride in 2 of 10 that did, and only from 450 °C. Of 28 that gave an oxide, another nitride or nothing, it wrongly grew the conductor in 11 (4 with that crowding), and nothing in 14. With O₂ or O₃ as the only co-reactant, all 12 processes of Co, Cu, Ni and W really gave oxides, but it gave the metal in 7. It was off by a mean 122 K (23% of the absolute temperature; +89 K with its sign) in 11 lowest reported temperatures of growth, most of all on the nitrides, against 79 K for guessing their median. In 11 temperatures of decomposition, many only bounds and none on Cu or Ni, it was off by 264 K (51%; +264 K), or 135 K (26%; +84 K) with graphite, against 66 K. Those figures count as 650 °C the 2 that didn't grow below that, and the 7 that didn't decompose (1 with graphite).", "Against the tabulated enthalpies of 26 whole reactions of 12 precursors (halides, carbonyls and RuO₄), for each molecule of precursor, the mean absolute error was 1.57 eV (47% of the mean size) in rev-vdW-DF2, 1.59 (47%) in r²SCAN+rVV10, 1.94 (57%) in optB88-vdW and 1.76 (52%) in RPBE. Every one was too far uphill in every method, so the methods' spread doesn't show this error. VASP repeated three of them in all but RPBE, and was a further 0.05 to 0.36 eV uphill (2% to 13% of the error). In rev-vdW-DF2, 93 differences between them of over 0.3 eV (5.1 on average) were 15% off, and 95% had the right sign. So rev-vdW-DF2 missed our pass mark (0.5 eV and 15%). For 3 that burn two precursors' ligands, the mean absolute error was 5.53 eV (8.9% of the mean size) in rev-vdW-DF2, 4.46 (7.1%) in r²SCAN+rVV10, 5.67 (9.1%) in optB88-vdW and 4.88 (7.8%) in RPBE. So rev-vdW-DF2 missed our pass mark (the same).", "Against 15 barriers of small molecules on Ru, Rh, Ir and NiAl, derived from measurements (three are those of functionals that match molecular beams, one of them RPBE), the mean absolute error was 0.41 eV (46% of the mean size) in rev-vdW-DF2, 0.50 (55%) in r²SCAN+rVV10, 0.35 (39%) in optB88-vdW and 0.16 (18%) in RPBE. On average rev-vdW-DF2 put the 7 from the gas 0.56 eV (77%) too low, the 5 splittings on the surface 0.29 eV (31%) too low and the 3 recombinations 0.28 eV (22%) too high. In rev-vdW-DF2, 29 differences between them of over 0.2 eV (0.87 on average) were 58% off, and 86% had the right sign. So rev-vdW-DF2 missed our pass mark (0.2 eV and 25%, with differences under 50% off and 85% right in sign). RPBE met it. Trends between faces are barely tested. No measured case had a halogen, a precursor or a large ligand, or was on Mo or a silicide.", "Against 9 binding energies of H, O and small molecules on Ru, Rh and Ir, derived from measurements, the mean absolute error was 0.33 eV (29% of the mean size) in rev-vdW-DF2, 0.49 (43%) in r²SCAN+rVV10, 0.33 (29%) in optB88-vdW and 0.29 (25%) in RPBE. In rev-vdW-DF2, all of them were too strong. RPBE's error is mostly that of NH₃ and two alkanes, which it binds too weakly or not at all. In rev-vdW-DF2, 7 differences between them of over 0.2 eV (0.61 on average) were 25% off, and 100% had the right sign. So rev-vdW-DF2 missed our pass mark (0.2 eV and 25%, with differences under 50% off and 85% right in sign). Trends between faces are barely tested. No measured case had a halogen, a precursor or a large ligand, or was on Mo or a compound."], "this_network": {"fragments": 46, "steps": {"with a saddle": 70, "with no saddle on their lowest proposed path": 4, "with an estimated top": 2, "dropped, since a fragment of theirs falls apart by itself": 2}, "layers": 12}, "how_steps_are_given": "Each functional's list is the reaction energy and the barrier (electronic, in eV), and log10 of the rate constant per second at 200, 300 and 400 °C. All are for the bare face, and count from reactants that lie apart, so crowding changes them. A rate is the constant times each reactant's coverage, and a landing's is for one site at its dose's pressure. The bonds and the prefactor are rev-vdW-DF2's, and the prefactor goes with the electronic barrier at 300 °C. The lists of fastest steps rank only scissions, chosen transfers and desorption, and not additions or most other reverse steps, which may be faster.", "cycle": {"simulation": "rev-vdW-DF2's at 100 °C", "outcome": "self-limited growth", "its last cycle's balance for each Rh atom, to two figures, without traces but with side reactions, which an endless supply of gas can make huge": "0.5 [RhCl(CO)2]2(g) + 54 HCOOH(g) → Rh(s) + 53 CO2(g) + 3.4 CO(g) + 53 H2(g) + HCl(g) + 1.4 H2O(g)", "route": "One closed route along that cycle's net flows, for one unit of Rh. Others run beside it, so its net reaction needn't be the balance.", "net": {"reaction": "1/2 [RhCl(CO)2]2(g) + 1/2 HCOOH(g) → Rh(s) + 1/2 CO2(g) + 2 CO(g) + HCl(g)", "electronic energy, and free energy at 200, 300 and 400 °C with each gas at 1 bar, in eV": {"rev-vdW-DF2": [1.67, -0.15, -0.49, -0.82], "r²SCAN+rVV10": [1.85, 0.03, -0.31, -0.64], "optB88-vdW": [1.67, -0.15, -0.49, -0.82], "RPBE": [1.64, -0.18, -0.51, -0.84]}, "agreement": "The functionals agree on the sign at 300 °C, where they differ by up to 0.20 eV, or 44% of its mean size.", "by_other_methods": {"about": "Enthalpy at 298 K, partly from measurement. The gases and the solid's free atoms are in each method, in Gaussians, with rev-vdW-DF2's vibrations. The atoms condense by their elements' measured enthalpies of sublimation (CRC Handbook, 2000), and a compound forms from its elements in rev-vdW-DF2. It has no spin–orbit coupling, whose lowering of a heavy atom would put deposition further downhill. No rate or simulation uses it. Against the tabulated enthalpies of 12 reductions of gaseous halides and oxides by H₂, the mean absolute error was 0.46 eV (20% of the mean size) in ωB97M-V, 0.55 (23%) in ωB97M(2) and 0.35 (15%) in CCSD(T). So ωB97M-V missed our pass mark (0.5 eV and 15%). On the 26 reactions by which the slabs' methods were checked, the mean absolute error was 0.72 eV (21% of the mean size) in ωB97M-V, 0.85 (25%) in ωB97M(2) and 0.32 (9.4%) in CCSD(T). On the 3 that burn ligands, the mean absolute error was 1.68 eV (2.7% of the mean size) in ωB97M-V, 1.68 (2.7%) in ωB97M(2) and 0.32 (2.1%) in CCSD(T) (on the 1 that gave a value). No scored case had Rh or Ir.", "enthalpy_at_25_°C_eV": {"ωB97M-V": 0.52, "ωB97M(2)": 1.08}}}, "doses": [{"dose": "[RhCl(CO)2]2", "sum": "1/2 [RhCl(CO)2]2(g) → Rh(s) + 2 CO(g) + Cl*", "steps": [{"step": "[RhCl(CO)2]2(g) → 2 RhCl(CO)2*", "times": "1/2", "rev-vdW-DF2": [-5.65, 0.0, 3.6, 3.6, 3.5], "r²SCAN+rVV10": [-6.49, 0.0, 3.6, 3.6, 3.5], "optB88-vdW": [-5.53, 0.0, 3.6, 3.6, 3.5], "RPBE": [-3.07, 0.0, 3.6, 3.5, 2.6]}, {"step": "RhCl(CO)2* → RhCl(CO)* + CO*", "rev-vdW-DF2": [-0.35, 0.05, 12.2, 12.3, 12.4], "r²SCAN+rVV10": [-0.36, 0.04, 12.4, 12.5, 12.5], "optB88-vdW": [-0.35, 0.04, 12.3, 12.4, 12.5], "RPBE": [-0.4, 0.04, 12.4, 12.4, 12.5], "bonds_at_the_saddle": "Rh–C 2.43 Å", "log10_prefactor": 12.8}, {"step": "RhCl(CO)* → RhCl* + CO*", "rev-vdW-DF2": [0.1, 0.39, 8.8, 9.5, 10.0], "r²SCAN+rVV10": [0.17, 0.36, 9.1, 9.8, 10.3], "optB88-vdW": [0.09, 0.39, 8.8, 9.5, 10.1], "RPBE": [-0.09, 0.41, 8.5, 9.3, 9.8], "bonds_at_the_saddle": "Rh–C 2.72 Å", "log10_prefactor": 12.9}, {"step": "RhCl* → Rh* + Cl*", "rev-vdW-DF2": [-0.23, 0.17, 10.5, 10.8, 11.0], "r²SCAN+rVV10": [-0.38, 0.08, 11.5, 11.7, 11.7], "optB88-vdW": [-0.2, 0.17, 10.5, 10.8, 11.0], "RPBE": [0.12, 0.41, 8.0, 8.7, 9.3], "bonds_at_the_saddle": "Rh–Cl 2.54 Å", "log10_prefactor": 12.3}, {"step": "CO* → CO(g)", "times": "2", "rev-vdW-DF2": [2.12, 2.12, -6.1, -2.3, 0.3], "r²SCAN+rVV10": [2.33, 2.33, -8.4, -4.2, -1.3], "optB88-vdW": [2.06, 2.06, -5.5, -1.8, 0.7], "RPBE": [1.66, 1.66, -1.3, 1.7, 3.7], "log10_prefactor": 16.3}, {"step": "Rh* → Rh(s)", "reaction_energy_eV": {"rev-vdW-DF2": -0.83, "r²SCAN+rVV10": -0.84, "optB88-vdW": -0.76, "RPBE": -0.67}}]}, {"dose": "HCOOH", "sum": "1/2 HCOOH(g) + Cl* → 1/2 CO2(g) + HCl(g)", "steps": [{"step": "HCOOH(g) → HCOOH*", "times": "1/2", "rev-vdW-DF2": [-0.79, 0.0, 5.1, 5.0, 5.0], "r²SCAN+rVV10": [-0.98, 0.0, 5.1, 5.0, 5.0], "optB88-vdW": [-0.82, 0.0, 5.1, 5.0, 5.0], "RPBE": [-0.17, 0.0, 3.3, 3.2, 3.1]}, {"step": "HCOOH* → HCOO* + H*", "times": "1/2", "rev-vdW-DF2": [-0.68, 0.4, 10.5, 11.0, 11.3], "r²SCAN+rVV10": [-0.82, 0.41, 10.4, 10.9, 11.2], "optB88-vdW": [-0.69, 0.41, 10.5, 10.9, 11.2], "RPBE": [-0.5, 0.46, 9.8, 10.4, 10.8], "bonds_at_the_saddle": "O–H 1.48 Å", "log10_prefactor": 14.5}, {"step": "HCOO* → CO2* + H*", "times": "1/2", "rev-vdW-DF2": [0.01, 0.59, 7.5, 8.4, 9.0], "r²SCAN+rVV10": [-0.16, 0.46, 8.9, 9.5, 9.9], "optB88-vdW": [0.11, 0.71, 6.3, 7.3, 8.1], "RPBE": [0.28, 0.87, 4.6, 5.9, 6.9], "bonds_at_the_saddle": "C–H 1.47 Å", "log10_prefactor": 13.6}, {"step": "CO2* → CO2(g)", "times": "1/2", "rev-vdW-DF2": [0.43, 0.43, 11.8, 12.6, 13.1], "r²SCAN+rVV10": [0.75, 0.75, 8.4, 9.8, 10.7], "optB88-vdW": [0.4, 0.4, 12.2, 12.9, 13.1], "RPBE": [-0.47, 0.0, 13.0, 13.1, 13.1], "log10_prefactor": 16.4}, {"step": "Cl* + H* → HCl(g)", "note": "No minimum was found for HCl*, whose pieces stand for it.", "rev-vdW-DF2": [2.08, 2.08, -6.7, -2.9, -0.2], "r²SCAN+rVV10": [2.45, 2.45, -10.7, -6.2, -3.0], "optB88-vdW": [2.03, 2.03, -6.2, -2.5, 0.1], "RPBE": [1.33, 1.33, 1.3, 3.7, 5.4], "log10_prefactor": 15.4}]}]}, "competing_reactions": {"fastest_steps_of_each_reactant_and_ligand": {"RhCl(CO)2*": [{"step": "RhCl(CO)2* → RhCl(CO)* + CO*", "values": "as above"}, {"step": "RhCl(CO)2* → Rh(CO)2* + Cl*", "rev-vdW-DF2": [-0.5, 0.09, 11.5, 11.6, 11.7], "r²SCAN+rVV10": [-0.59, 0.06, 11.8, 11.9, 12.0], "optB88-vdW": [-0.47, 0.1, 11.4, 11.5, 11.7], "RPBE": [-0.42, 0.14, 10.9, 11.2, 11.3], "bonds_at_the_saddle": "Rh–Cl 3.14 Å", "log10_prefactor": 12.4}, {"step": "RhCl(CO)2* + H* → Rh(CO)2* + Cl* + H*", "note": "Its top isn't a converged saddle, but is held where a learned potential's was. No minimum was found for HCl*, whose pieces stand for it.", "rev-vdW-DF2": [-0.5, -2.2, 0.7, 2.8], "r²SCAN+rVV10": [-0.59, 1.68, -4.0, -0.8, 1.5], "optB88-vdW": [-0.47, 1.48, -1.9, 1.0, 3.0], "RPBE": [-0.42, 1.41, -1.0, 1.7, 3.6], "log10_prefactor": 14.0}, {"step": "RhCl(CO)2* → RhCl(CO)2(g)", "rev-vdW-DF2": [4.02, 4.02, -24.6, -17.2, -12.1], "r²SCAN+rVV10": [4.56, 4.56, -30.3, -22.0, -16.1], "optB88-vdW": [3.98, 3.98, -24.1, -16.9, -11.8], "RPBE": [2.44, 2.44, -7.8, -3.4, -0.3], "log10_prefactor": 18.1}], "HCOOH*": [{"step": "HCOOH* → HCOO* + H*", "values": "as above"}, {"step": "HCOOH* → COOH* + H*", "rev-vdW-DF2": [-0.78, 0.22, 10.2, 10.4, 10.6], "r²SCAN+rVV10": [-1.0, 0.07, 11.8, 11.7, 11.7], "optB88-vdW": [-0.67, 0.32, 9.2, 9.6, 9.9], "RPBE": [-0.4, 0.56, 6.6, 7.4, 8.0], "bonds_at_the_saddle": "C–H 1.32 Å", "log10_prefactor": 12.4}, {"step": "HCOOH* → HCOOH(g)", "rev-vdW-DF2": [0.79, 0.79, 8.2, 9.5, 10.4], "r²SCAN+rVV10": [0.98, 0.98, 6.1, 7.8, 9.0], "optB88-vdW": [0.82, 0.82, 7.8, 9.2, 10.1], "RPBE": [0.17, 0.17, 13.0, 13.1, 13.1], "log10_prefactor": 16.4}], "CO*": [{"step": "CO* → CO(g)", "values": "as above"}, {"step": "CO* → C* + O*", "rev-vdW-DF2": [0.24, 2.0, -8.6, -5.0, -2.5], "r²SCAN+rVV10": [0.05, 2.01, -8.7, -5.1, -2.5], "optB88-vdW": [0.37, 2.13, -10.0, -6.1, -3.4], "RPBE": [0.64, 2.31, -11.9, -7.7, -4.8], "bonds_at_the_saddle": "C–O 1.87 Å", "log10_prefactor": 12.6}]}, "the_precursor_alone": {"about": "One dose and purge of the precursor on the clean face at 400 °C, in rev-vdW-DF2's simulation.", "gases_given_off_less_taken_up_per_nm2": {"CO(g)": 5100, "RhCl(CO)2(g)": -2600, "Cl2(g)": 1300, "[RhCl(CO)2]2(g)": -4.0, "Cl(g)": 0.021}, "left_on_each_nm2": {"Cl*": 6.9}, "doubt": "For its gases to leave at 400 °C, the model's crowding has to weaken their binding: Cl2's by at least 2.6 eV. On a real face they may stay, or react in another way.", "one_of_its_routes": "RhCl(CO)2(g) → Rh(s) + 1/2 Cl2(g) + 2 CO(g)", "steps": [{"step": "RhCl(CO)2(g) → RhCl(CO)2*", "rev-vdW-DF2": [-4.02, 0.0, -1.6, 0.5, 2.0], "r²SCAN+rVV10": [-4.56, 0.0, -2.8, -0.5, 1.1], "optB88-vdW": [-3.98, 0.0, -1.8, 0.4, 1.8], "RPBE": [-2.44, 0.0, 1.5, 3.0, 3.6]}, {"step": "RhCl(CO)2* → RhCl(CO)* + CO*", "values": "as above"}, {"step": "RhCl(CO)* → RhCl* + CO*", "values": "as above"}, {"step": "RhCl* → Rh* + Cl*", "values": "as above"}, {"step": "CO* → CO(g)", "times": "2", "values": "as above"}, {"step": "2 Cl* → Cl2(g)", "times": "1/2", "note": "No minimum was found for Cl2*, whose pieces stand for it.", "rev-vdW-DF2": [4.83, 4.83, -35.2, -26.4, -20.2], "r²SCAN+rVV10": [5.54, 5.54, -42.8, -32.6, -25.5], "optB88-vdW": [4.77, 4.77, -34.6, -25.9, -19.8], "RPBE": [3.73, 3.73, -23.5, -16.7, -12.0], "log10_prefactor": 16.1}, {"step": "Rh* → Rh(s)", "values": "as above"}]}, "by_thermodynamics": {"about": "Each reactant's most favourable overall reaction by itself or with the film, whatever its rate, among the calculated solids and this network's gases, by rev-vdW-DF2's free energy at 300 °C.", "[RhCl(CO)2]2": {"reaction": "[RhCl(CO)2]2(g) → 2 Rh(s) + 2 C(s) + 2 CO2(g) + Cl2(g)", "electronic energy, and free energy at 200, 300 and 400 °C with each gas at 1 bar, in eV": {"rev-vdW-DF2": [-0.03, -0.9, -1.07, -1.24], "r²SCAN+rVV10": [0.23, -0.64, -0.81, -0.98], "optB88-vdW": [0.19, -0.68, -0.85, -1.02], "RPBE": [0.94, 0.07, -0.1, -0.27]}, "agreement": "The functionals agree on the sign at 300 °C, where they differ by up to 0.97 eV, or 137% of its mean size."}, "HCOOH": {"reaction": "HCOOH(g) → 3/4 CO2(g) + 1/4 CH4(g) + 1/2 H2O(g)", "electronic energy, and free energy at 200, 300 and 400 °C with each gas at 1 bar, in eV": {"rev-vdW-DF2": [-0.48, -0.78, -0.84, -0.9], "r²SCAN+rVV10": [-0.51, -0.81, -0.87, -0.93], "optB88-vdW": [-0.5, -0.8, -0.86, -0.92], "RPBE": [-0.62, -0.92, -0.98, -1.04]}, "agreement": "The functionals agree on the sign at 300 °C, where they differ by up to 0.14 eV, or 16% of its mean size."}}, "decomposition_in_the_gas": {"method": "Single points in Gaussian bases in our DFT code, on PBE0-D3(BJ) structures, for the single steps that a search with the learned potential OrbMol-v2 found likeliest. Saddles have transition-state theory's rates, and bonds that break without one a ceiling, from rejoining at every collision. The rates are for 10 Pa of the vapour in 100 Pa of N2, and are forward ones alone, so less is lost where the products rejoin. Surfaces, chains and routes of several steps aren't counted, and can be far faster. Against 5 measured rates of silanes' and aluminium alkyls' eliminations at high pressure, the rates were off by a mean factor of 18.1 in ωB97M-V, 19.8 in PBE0-D3(BJ) and 86.0 in r²SCAN-D4. As free-energy barriers, in ωB97M-V, 8 differences between them of over 0.2 eV (0.68 on average) were 29% off, and 100% had the right sign. So ωB97M-V missed our pass mark (tenfold, with differences under 50% off and 85% right in sign). No transition metal's rate was checked, nor the slowing at low pressure. These rates aren't in the simulation.", "[RhCl(CO)2]2": {"fastest_at_400_°C": "Rh2Cl2(CO)4 → Rh2Cl2(CO)3 + CO", "log10 of a ceiling on the calculated channels' forward rate per second at 200, 300 and 400 °C": {"ωB97M-V": [-3.2, 0.6, 3.3], "PBE0-D3(BJ)": [-6.4, -2.0, 1.1], "r²SCAN-D4": [-8.6, -3.8, -0.5], "ωB97M(2)": [-6.1, -1.8, 1.2]}, "notes_on_the_results": {"doubts": ["The splitting of Rh2Cl2(CO)4 isn't counted as decomposition. In ωB97M-V, under 0.1% of the formula units in 10 Pa are single RhCl(CO)2 at 100 °C, and 0.156% at 400 °C. The total lacks their reactions with each other, and the oligomers' own channels, but for a neutral ligand's loss."]}}, "HCOOH": {"fastest_at_400_°C": "HCOOH → H2O + CO", "log10 of the calculated channels' forward rate per second at 200, 300 and 400 °C": {"ωB97M-V": [-18.4, -13.1, -9.4], "PBE0-D3(BJ)": [-18.0, -12.8, -9.1], "r²SCAN-D4": [-16.7, -11.7, -8.2], "ωB97M(2)": [-18.3, -13.0, -9.3], "CCSD(T)": [-18.4, -13.1, -9.3]}}}}, "simulated_growth": {"about": "Simulated every 25 °C. Growth is the metal's atoms a nm² in the last cycle, and counts from 0.15. It's unlimited, as in chemical vapour deposition, if it's over 30 or if a dose of the precursor by itself still deposits over a quarter as much after 200 to 1,900 s of it, on the shared steps, which lack any traps or routes that this cycle's add. That deposit may then still be changing, by tenfold or more. What one reactant deposits otherwise is named at about that share, and etching is a net loss of the metal. Such rates assume an endless supply of gas. Self-limited growth needn't be saturated, since the cycle may clear the residues that stop a reactant by itself. A window is where growth is self-limited, the metal's share of the deposit is within 9 at.% of the film's, the precursor doesn't go on depositing with its residues, and no foreign solid is named. One is named only if it's favoured at the end of every dose (in unlimited growth, of the precursor's), among the elements and the incomplete set of compounds, nearly all binary, that were calculated. The face also has to hold over one atom a nm² of each of its foreign elements, even if only in whole ligands, so a solid may be favoured within a window too. Of several, the one that gains most for each of its atoms is named, though another may be more stable. All four functionals put every checked deposition from a halide, a carbonyl or RuO4 too far uphill, by about half of its enthalpy's mean size, so a lack of growth, or etching, may be false even where they agree.", "doubt": "The precursor's carbon has no sink in the model's main runs, so any that stays shuts the face, and limits the growth by assumption. A lack of deposition by the precursor alone, or a window's upper end, is therefore no sign that it's stable. In the other limit, if its carbon can also become graphite with no barrier, which may be too easy, the precursor alone first goes on depositing at 200 °C in rev-vdW-DF2. Only bare C atoms and chains become graphite, so any other fragments can jam the face, and delay that by over 100 K. RhCl3 (which is assumed to be as volatile as RhI3) leaves as fast as its vapour pressure in the model allows at 475 to 575 °C in rev-vdW-DF2; 550 to 650 °C in r²SCAN+rVV10; 525 to 650 °C in optB88-vdW. That rate is an upper bound, and the pressure can be several powers of ten off, so any etching, onset or end of growth there is unsure. Whether rev-vdW-DF2 has a window rests on which adsorbates are assumed to crowd each other.", "rev-vdW-DF2": {"outcomes": {"50 to 75 °C": "no growth of Rh", "100 °C": "self-limited growth", "125 to 175 °C": "no growth of Rh", "200 to 650 °C": "unlimited growth"}, "°C": [100, 150, 200, 250, 300, 350, 400], "Rh in a cycle": [4.3, 0.049, 0.52, 8.2, 85, 530, 2600], "Rh from the precursor alone, with no sink for its carbon": [0, 0.011, 0.39, 7.4, 78, 530, 2600], "Rh from the precursor alone, if its residues can form solids, and its carbon graphite, with no barrier": [0, 0.011, 0.39, 7.4, 78, 530, 2600], "still_changing_in_the_last_cycle": "50 °C", "earlier_cycles_that_did_grow_where_the_last_doesn't,_if_ten_or_more": {"75 °C": 13}, "C left in broken ligands by its first dose": [0, 0, 0, 0, 0, 0, 0], "at_75_°C_where_the_cycles_give_no_growth": {"left_on_each_nm2": {"Cl*": 10}, "most_limiting_step": "HCOOH* → COOH* + H*, in the dose and purge of HCOOH. Its barrier on the bare face is 0.22 eV. Made ten times faster both ways, it raises the growth a few cycles later from 0.0031 to 0.018, the most of 9 tried that pile up no residue. Over the last 20 of 200 more cycles the mean growth is 0.019 with that haste, and 0.0031 without."}}, "r²SCAN+rVV10": {"outcomes": {"50 °C": "no growth of Rh", "75 to 300 °C": "self-limited growth", "325 to 625 °C": "unlimited growth", "650 °C": "unlimited growth, with solid C favoured"}, "°C": [100, 150, 200, 250, 300, 350, 400], "Rh in a cycle": [1.3, 13, 10, 10, 12, 25, 130], "Rh from the precursor alone, with no sink for its carbon": [0, 0, 0, 0.075, 1.3, 15, 120], "Rh from the precursor alone, if its residues can form solids, and its carbon graphite, with no barrier": [0, 0, 0, 0.075, 1.3, 15, 120], "C left in broken ligands by its first dose": [0, 0, 0, 0, 0, 0, 0], "at_50_°C_where_the_cycles_give_no_growth": {"left_on_each_nm2": {"H*": 14, "CO*": 12}, "most_limiting_step": "CO* → CO(g), in the dose and purge of HCOOH. Its barrier on the bare face is 2.33 eV. Made ten times faster both ways, it raises the growth a few cycles later from 0.021 to 0.13, the most of 8 tried that pile up no residue. Over the last 20 of 200 more cycles the mean growth is 0.13 with that haste, and 0.021 without."}}, "optB88-vdW": {"outcomes": {"50 °C": "no growth of Rh", "75 °C": "self-limited growth", "100 to 175 °C": "no growth of Rh", "200 to 650 °C": "unlimited growth"}, "°C": [100, 150, 200, 250, 300, 350, 400], "Rh in a cycle": [0.0074, 0.039, 0.53, 14, 70, 400, 1900], "Rh from the precursor alone, with no sink for its carbon": [0, 0.011, 0.4, 6.8, 63, 400, 1900], "Rh from the precursor alone, if its residues can form solids, and its carbon graphite, with no barrier": [0, 0.011, 0.4, 6.8, 63, 400, 1900], "earlier_cycles_that_did_grow_where_the_last_doesn't,_if_ten_or_more": {"50 °C": 17}, "C left in broken ligands by its first dose": [0, 0, 0, 0, 0, 0, 0], "at_50_°C_where_the_cycles_give_no_growth": {"left_on_each_nm2": {"Cl*": 8.3, "RhCl3*": 0.17}, "most_limiting_step": "None was found within a few cycles, but making HCOOH* → HCOO* + H* ten times faster both ways helps later. Over the last 20 of 200 more cycles the mean growth is 0.0063 with that haste, and 0.0016 without. No other step was followed so long."}}, "RPBE": {"outcomes": {"50 to 150 °C": "no growth of Rh", "175 to 650 °C": "unlimited growth"}, "°C": [100, 150, 200, 250, 300, 350, 400], "Rh in a cycle": [0, 0.099, 2.5, 36, 330, 1800, 6300], "Rh from the precursor alone, with no sink for its carbon": [0, 0.097, 2.5, 36, 320, 1800, 6300], "Rh from the precursor alone, if its residues can form solids, and its carbon graphite, with no barrier": [0, 0.097, 2.5, 36, 320, 1800, 6300], "C left in broken ligands by its first dose": [0, 0, 0, 0, 0, 0, 0], "at_150_°C_where_the_cycles_give_no_growth": {"left_on_each_nm2": {"Cl*": 6.9}, "most_limiting_step": "2 Cl* → Cl2(g), in the dose and purge of [RhCl(CO)2]2. Its barrier on the bare face is 3.73 eV. Made ten times faster both ways, it raises the growth a few cycles later from 0.099 to 0.31, the most of 5 tried that pile up no residue. Over the last 20 of 200 more cycles the mean growth is 0.31 with that haste, and 0.099 without."}}, "rev-vdW-DF2, if every adsorbate crowds every other": {"50 to 175 °C": "no growth of Rh", "200 to 650 °C": "unlimited growth"}, "rev-vdW-DF2, if a metal atom can join or leave the film with one halogen, as at a kink": {"50 to 75 °C": "no growth of Rh", "100 °C": "self-limited growth", "125 to 175 °C": "no growth of Rh", "200 to 650 °C": "unlimited growth"}}, "one_simulated_cycle": {"about": "Cycle 20 of rev-vdW-DF2's simulation at 100 °C, on each nm². Only the largest amounts are given.", "doses": [{"dose": "[RhCl(CO)2]2", "gases_given_off_less_taken_up": {"CO(g)": 14, "[RhCl(CO)2]2(g)": -2.1, "HCl(g)": 0.39}, "left_after_its_purge": {"CO*": 4.5, "Cl*": 3.9}}, {"dose": "HCOOH", "gases_given_off_less_taken_up": {"HCOOH(g)": -230, "CO2(g)": 230, "H2(g)": 220, "H2O(g)": 5.8, "HCl(g)": 3.9}, "left_after_its_purge": {"CO*": 10, "H*": 0.39}}]}, "simulated_window_up_to_400_°C": {"rev-vdW-DF2": "100 °C", "r²SCAN+rVV10": "75 to 300 °C", "optB88-vdW": "75 °C", "RPBE": "none", "agreement": "The functionals disagree on whether there is one.", "rev-vdW-DF2, if every adsorbate crowds every other": "none", "rev-vdW-DF2, if a metal atom can join or leave the film with one halogen, as at a kink": "100 °C", "what the precursor's own deposition leaves of each window if its carbon can also become graphite with no barrier": {"rev-vdW-DF2": "100 °C", "r²SCAN+rVV10": "75 to 300 °C", "optB88-vdW": "75 °C"}}}